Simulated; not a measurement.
{"material": "amorphous SiO₂/largely crystalline HfO₂ with an oxide layer of 50% Ca and 50% Zr", "family": "dipole layers between amorphous silica and largely crystalline hafnia", "design": {"dopant": "Zr", "codopant": "Ca", "share": 50}, "added_cations_1e14_per_cm2": {"Ca": 3.63, "Zr": 3.63}, "method": "Learned potentials made this structure. NEP89 quenched the two films, and PET-MAD relaxed them, and then, with every mass set to 25 u, melted the middle of the stack at 5000 K, held it at 3200 K for 4.5 ps, cooled it to 1400 K in 9 ps and then to 100 K, and relaxed it. r²SCAN at 500 eV (PAW, Γ point, dipole correction) then relaxed it for up to 12 steps, towards 0.12 eV/Å. Atoms tagged 0 stayed where the potentials put them, and those tagged 2 moved as one body. The undoped stacks' and crystalline oxides' values were calculated beforehand in the DFT code, with the same PAW files. A threshold shift is the vacuum step of a blank, which is the same stack with a layer of HfO₂, less this stack's.", "check_against_measurements": "This method missed its check: for six elements, differences between mean shifts were 0.32 V off, where 0.25 was allowed and predicting no change gives 0.44. That supports a large change's direction, and not its size. The other quantities are unchecked. No measured shift was compared for Ca. No measured shift was compared for Zr.", "limits": "There is no silicon channel, gate metal or fixed charge, and the layer was put at the interface by hand. The potentials have no explicit long-range electrostatics. PET-MAD's energies favour large dipoles more than r²SCAN's do, so it probably exaggerates differences between layers. The slab's free faces can set its gap. The melt's height is fixed by an assumed volume for each oxide, which the added thickness mostly repeats.", "note": "This is one small glass. Its step scatters from glass to glass by 0.6 to 1.2 V, depending on the layer, so only the mean of many is a prediction. A state's shares are as the DFT code divides it among the atoms, and another division would give other shares.", "zero_of_the_shifts": "The blank only adds HfO₂ to HfO₂, which should shift nothing, yet its vacuum step lies 0.26 ± 0.05 V from that of the stack with no layer, for an unknown cause. So the zero of these shifts is unsure by about that much, and those from the blank were mostly more negative than the measured ones.", "threshold_shift_of_all_cells_V": {"mean": -0.482, "standard_error": 0.075, "cells": 127, "mean_from_the_stack_with_no_layer": -0.213}, "r2SCAN": {"vacuum_step_hafnia_less_silica_eV": -0.816, "slab_gap_eV": 4.347, "highest_filled_state_shares": {"O": 0.94, "Si": 0.04, "Hf": 0.0, "Ca": 0.01, "Zr": 0.0}, "lowest_empty_state_shares": {"O": 0.41, "Si": 0.0, "Hf": 0.56, "Ca": 0.0, "Zr": 0.03}, "threshold_shift_V": 0.082, "largest_force_left_eV_per_angstrom": 0.088, "dopants": {"Ca": {"effective_coordination_number": 4.97, "oxygen_bond_angstrom": 2.386, "share_of_its_oxygens_on_Si": 0.58, "share_of_its_oxygens_on_Hf": 0.32}, "Zr": {"effective_coordination_number": 5.43, "oxygen_bond_angstrom": 2.084, "share_of_its_oxygens_on_Si": 0.25, "share_of_its_oxygens_on_Hf": 0.65}}, "Si_O_Si_bridges": 44, "oxygens_on_one_Si": 8, "O_O_bonds": 0}, "structure_from_the_learned_potentials": {"cell_angstrom": [10.5, 10.5, 29.0], "elements": "O O Si O O O O O O O Si O O O Si Si O O Si Si O O Si Si O O Si O Si Si O Si Si Si Si Si O Si Si O Si O Si O O O O O Si O O O O O O Si O O O O O O O Si O O Si O O O O O O Hf Hf Hf O O O Hf O O O O O Hf O O O Hf Hf Hf O O O Hf O O O O O Hf O O O O O O O Hf O O O O Hf O Hf O O Hf Hf O O O Hf O O O O O Hf O Hf Hf Hf Hf O Hf O O O Hf O Hf Ca O O O O O O Zr O Ca Ca Zr O Zr O Ca Zr O O O", "tags": "10100010110100101111011010000011100011111111101011110000100000100001011122112221211122111112122221211212212122121111121221112222222111121112222111111111111111111111", "positions_angstrom": [[8.354, 8.778, 10.102], [10.096, 2.97, 6.181], [0.823, 9.887, 11.452], [10.276, 7.886, 8.304], [8.275, 9.634, 7.661], [0.673, 5.413, 7.423], [8.273, 5.171, 10.383], [6.567, 9.819, 5.516], [1.254, 6.21, 9.852], [0.22, 0.848, 11.761], [7.968, 6.648, 6.53], [4.935, 1.734, 14.503], [10.433, 0.871, 7.726], [6.603, 4.826, 8.522], [6.229, 8.105, 13.367], [10.237, 1.318, 6.171], [1.378, 4.322, 14.873], [7.958, 0.035, 12.157], [5.992, 3.04, 11.272], [2.316, 5.48, 10.827], [8.426, 7.992, 5.674], [1.481, 2.731, 12.815], [5.118, 3.261, 14.113], [3.906, 7.888, 8.08], [3.555, 6.502, 11.132], [9.047, 0.356, 5.546], [1.273, 0.52, 8.556], [5.052, 3.951, 6.7], [8.095, 9.594, 6.048], [8.754, 8.41, 8.613], [5.667, 4.577, 10.892], [4.758, 7.561, 10.793], [3.347, 2.559, 9.977], [2.573, 0.771, 6.017], [4.541, 2.48, 7.151], [5.128, 10.182, 6.181], [2.093, 9.545, 12.399], [10.432, 2.27, 12.392], [8.497, 9.123, 11.707], [7.646, 8.002, 12.586], [6.714, 5.455, 10.017], [4.996, 8.293, 12.221], [2.091, 4.097, 13.465], [2.768, 4.046, 10.281], [1.776, 5.334, 12.388], [2.347, 10.496, 7.452], [6.278, 3.067, 12.882], [4.578, 6.407, 7.931], [8.801, 3.641, 10.078], [9.891, 3.244, 11.202], [6.156, 6.939, 10.282], [7.402, 2.731, 10.41], [7.896, 7.128, 8.099], [5.435, 1.147, 6.863], [3.135, 2.264, 6.355], [9.962, 4.317, 7.143], [4.521, 2.229, 11.133], [4.354, 2.448, 8.758], [2.32, 7.533, 7.841], [6.473, 6.124, 6.173], [8.878, 5.3, 6.42], [1.109, 0.936, 5.336], [4.17, 8.462, 9.582], [0.96, 6.769, 8.316], [9.624, 3.639, 8.59], [4.681, 8.892, 7.066], [5.628, 5.337, 7.324], [2.042, 1.699, 9.487], [3.78, 10.468, 5.257], [10.122, 8.859, 11.896], [9.511, 2.272, 13.72], [1.002, 9.931, 9.777], [5.768, 5.697, 21.732], [7.023, 2.195, 23.314], [8.676, 3.927, 18.262], [6.078, 2.264, 19.63], [8.491, 5.7, 21.919], [5.769, 2.196, 21.732], [5.731, 0.447, 23.688], [3.288, 7.436, 18.326], [5.729, 7.452, 23.688], [1.794, 8.805, 17.835], [1.881, 0.341, 19.573], [7.311, 5.478, 17.734], [0.476, 3.948, 23.68], [9.607, 7.448, 22.207], [2.162, 2.313, 17.978], [9.867, 7.448, 20.055], [9.896, 5.755, 18.177], [3.425, 0.62, 18.214], [8.496, 0.54, 18.24], [7.025, 9.194, 23.314], [7.205, 0.488, 19.916], [3.243, 2.198, 21.928], [5.772, 9.193, 21.73], [9.606, 3.948, 22.206], [0.477, 0.447, 23.681], [7.087, 7.563, 19.415], [8.493, 9.197, 21.92], [4.616, 3.998, 20.092], [3.837, 0.009, 16.302], [4.355, 7.45, 22.218], [7.433, 2.314, 18.068], [8.173, 7.446, 23.737], [2.918, 3.948, 23.74], [4.589, 7.321, 20.042], [5.73, 3.95, 23.689], [4.322, 7.499, 16.378], [8.17, 3.948, 23.732], [1.768, 9.197, 23.314], [9.873, 3.872, 19.98], [0.476, 7.448, 23.681], [1.907, 3.969, 19.895], [3.703, 3.923, 13.542], [6.043, 5.739, 19.593], [4.644, 2.31, 18.156], [0.776, 2.113, 19.581], [0.519, 5.692, 21.724], [4.667, 5.569, 18.01], [1.769, 5.696, 23.312], [7.025, 5.698, 23.313], [1.529, 7.164, 15.148], [4.632, 0.537, 20.027], [7.165, 4.055, 19.856], [9.606, 0.449, 22.208], [3.241, 9.2, 21.928], [2.917, 0.448, 23.743], [3.242, 5.699, 21.926], [0.516, 2.196, 21.726], [8.172, 0.446, 23.735], [4.357, 0.449, 22.219], [9.882, 0.442, 20.005], [8.548, 7.346, 17.849], [0.611, 9.108, 19.536], [5.991, 9.326, 19.643], [4.358, 3.95, 22.217], [2.026, 5.614, 17.812], [3.34, 3.929, 18.498], [1.085, 0.795, 15.423], [0.518, 9.193, 21.726], [8.489, 2.197, 21.92], [1.77, 2.197, 23.312], [2.915, 7.448, 23.741], [0.74, 5.722, 19.682], [0.434, 9.091, 15.99], [9.559, 9.201, 18.054], [4.419, 9.174, 18.354], [9.629, 4.03, 16.355], [1.913, 7.362, 19.864], [9.98, 2.071, 18.003], [5.658, 4.228, 15.28], [10.143, 2.076, 15.714], [9.624, 7.199, 16.146], [2.962, 0.736, 14.202], [2.665, 7.511, 13.309], [0.539, 5.76, 16.175], [8.718, 0.753, 16.073], [5.435, 9.24, 16.337], [6.059, 9.411, 14.356], [7.312, 1.011, 13.969], [5.835, 6.061, 16.137], [6.977, 7.69, 16.547], [5.841, 6.774, 14.181], [6.743, 9.969, 17.727]]}, "structure_after_r2SCAN": {"cell_angstrom": [10.5, 10.5, 29.0], "elements": "O O Si O O O O O O O Si O O O Si Si O O Si Si O O Si Si O O Si O Si Si O Si Si Si Si Si O Si Si O Si O Si O O O O O Si O O O O O O Si O O O O O O O Si O O Si O O O O O O Hf Hf Hf O O O Hf O O O O O Hf O O O Hf Hf Hf O O O Hf O O O O O Hf O O O O O O O Hf O O O O Hf O Hf O O Hf Hf O O O Hf O O O O O Hf O Hf Hf Hf Hf O Hf O O O Hf O Hf Ca O O O O O O Zr O Ca Ca Zr O Zr O Ca Zr O O O", "tags": "10100010110100101111011010000011100011111111101011110000100000100001011122112221211122111112122221211212212122121111121221112222222111121112222111111111111111111111", "positions_angstrom": [[8.386, 8.78, 10.093], [10.096, 2.97, 6.181], [0.927, 9.777, 11.41], [10.276, 7.886, 8.304], [8.275, 9.634, 7.661], [0.673, 5.413, 7.423], [8.253, 5.098, 10.413], [6.567, 9.819, 5.516], [1.27, 6.236, 9.853], [0.363, 0.735, 11.794], [7.968, 6.648, 6.53], [4.986, 1.652, 14.377], [10.433, 0.871, 7.726], [6.603, 4.826, 8.522], [6.27, 8.141, 13.158], [10.237, 1.318, 6.171], [1.306, 4.195, 14.756], [8.126, 0.007, 12.117], [5.956, 2.998, 11.186], [2.354, 5.519, 10.811], [8.426, 7.992, 5.674], [1.524, 2.725, 12.616], [5.144, 3.181, 14.009], [3.906, 7.888, 8.08], [3.605, 6.53, 11.114], [9.047, 0.356, 5.546], [1.273, 0.52, 8.556], [5.052, 3.951, 6.7], [8.095, 9.594, 6.048], [8.754, 8.41, 8.613], [5.628, 4.542, 10.848], [4.783, 7.591, 10.72], [3.314, 2.58, 9.95], [2.573, 0.771, 6.017], [4.541, 2.48, 7.151], [5.128, 10.182, 6.181], [2.22, 9.43, 12.312], [10.48, 2.196, 12.26], [8.612, 9.081, 11.679], [7.741, 7.956, 12.52], [6.708, 5.426, 10.023], [5.091, 8.466, 12.026], [2.092, 4.05, 13.372], [2.791, 4.093, 10.214], [1.838, 5.336, 12.364], [2.347, 10.496, 7.452], [6.294, 3.023, 12.776], [4.578, 6.407, 7.931], [8.764, 3.579, 10.029], [9.9, 3.084, 11.044], [6.173, 6.919, 10.253], [7.351, 2.679, 10.31], [7.896, 7.128, 8.099], [5.435, 1.147, 6.863], [3.135, 2.264, 6.355], [9.962, 4.317, 7.143], [4.467, 2.204, 11.113], [4.354, 2.448, 8.758], [2.32, 7.533, 7.841], [6.473, 6.124, 6.173], [8.878, 5.3, 6.42], [1.109, 0.936, 5.336], [4.173, 8.499, 9.544], [0.96, 6.769, 8.316], [9.624, 3.639, 8.59], [4.681, 8.892, 7.066], [5.628, 5.337, 7.324], [2.009, 1.726, 9.463], [3.78, 10.468, 5.257], [10.22, 8.761, 11.851], [9.516, 2.316, 13.534], [1.056, 9.894, 9.741], [5.525, 5.747, 21.27], [6.78, 2.245, 22.852], [8.439, 3.97, 17.843], [5.839, 2.3, 19.164], [8.248, 5.749, 21.457], [5.526, 2.245, 21.27], [5.488, 0.496, 23.226], [3.054, 7.495, 17.854], [5.486, 7.502, 23.226], [1.614, 8.929, 17.389], [1.656, 0.406, 19.153], [7.116, 5.549, 17.369], [0.233, 3.997, 23.218], [9.364, 7.497, 21.745], [1.903, 2.357, 17.497], [9.626, 7.496, 19.581], [9.698, 5.793, 17.758], [3.168, 0.636, 17.76], [8.317, 0.593, 17.832], [6.782, 9.244, 22.852], [6.988, 0.552, 19.51], [3.0, 2.248, 21.466], [5.528, 9.242, 21.268], [9.362, 3.997, 21.744], [0.234, 0.496, 23.219], [6.854, 7.622, 19.032], [8.25, 9.246, 21.458], [4.377, 4.047, 19.616], [3.614, 0.007, 15.882], [4.112, 7.5, 21.756], [7.218, 2.347, 17.622], [7.929, 7.495, 23.275], [2.674, 3.997, 23.278], [4.325, 7.325, 19.582], [5.486, 3.999, 23.227], [4.072, 7.561, 15.833], [7.927, 3.997, 23.27], [1.525, 9.246, 22.851], [9.65, 3.943, 19.553], [0.232, 7.497, 23.219], [1.7, 4.001, 19.442], [3.694, 3.836, 13.509], [5.806, 5.787, 19.163], [4.392, 2.336, 17.692], [0.577, 2.181, 19.17], [0.276, 5.741, 21.262], [4.444, 5.632, 17.544], [1.526, 5.745, 22.85], [6.781, 5.747, 22.851], [1.316, 7.137, 14.848], [4.398, 0.577, 19.558], [6.92, 4.081, 19.418], [9.363, 0.498, 21.746], [2.998, 9.25, 21.466], [2.674, 0.498, 23.281], [2.998, 5.749, 21.464], [0.273, 2.245, 21.264], [7.929, 0.496, 23.273], [4.114, 0.498, 21.757], [9.662, 0.496, 19.567], [8.368, 7.402, 17.51], [0.406, 9.173, 19.086], [5.799, 9.396, 19.212], [4.114, 4.0, 21.754], [1.812, 5.666, 17.411], [3.113, 3.966, 18.022], [1.038, 0.797, 15.036], [0.275, 9.242, 21.264], [8.246, 2.246, 21.457], [1.527, 2.247, 22.85], [2.672, 7.497, 23.279], [0.543, 5.766, 19.245], [0.201, 9.132, 15.498], [9.367, 9.25, 17.637], [4.24, 9.192, 17.914], [9.393, 4.078, 15.953], [1.675, 7.443, 19.394], [9.766, 2.165, 17.638], [5.71, 4.2, 15.107], [10.195, 2.131, 15.481], [9.356, 7.241, 15.756], [2.919, 0.776, 13.815], [2.95, 7.477, 13.461], [0.267, 5.777, 15.811], [8.744, 0.757, 15.739], [5.253, 9.318, 15.959], [6.12, 9.45, 14.116], [7.362, 1.032, 13.839], [5.671, 6.102, 15.797], [6.724, 7.75, 16.258], [5.706, 6.792, 13.84], [6.56, 10.066, 17.312]]}, "run_times": ["melt and quench of 2 cells with the learned potential PET-MAD, 64 runs (164 atoms): 1,963 to 5,732 s each on 4 vCPUs (AMD EPYC, Intel Xeon).", "r²SCAN relaxation, 127 runs (164 atoms): 104 to 916 s each on 16 vCPUs (AMD EPYC, Intel Xeon).", "HSE06 single point, 4 runs (164 atoms): 477 to 692 s each on 16 vCPUs (AMD EPYC, Intel Xeon)."]}